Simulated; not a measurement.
{"formula": "Na2CeAg2S4", "space_group": "C2/m", "property": "electric field gradients and quadrupole couplings", "method": {"name": "r²SCAN", "program": "dft", "known_error": "In our tests on 74 crystals, 83 quadrupole couplings of various elements lay typically 10% from the measured ones, and within 25% four times in five, though small ones can be far off."}, "notes": ["The gradients are for atoms at rest. Vzz is the tensor's principal value of largest size. A coupling is the size of eQVzz/h, for the isotope's tabulated quadrupole moment Q (Stone, IAEA, INDC(NDS)-0833, 2021). A site's number counts its element's sites in the structure's order.", "Spin–orbit coupling is left out, which can move the gradients at and beside Ce. In our tests it moved some heavy elements' by next to nothing, and Bi's in Bi₂Se₃ by over half.", "The remaining notes are on the crystal's structure and ground state.", "r²SCAN leaves the 4f electron of trivalent Ce at the Fermi level, which can make an insulator a metal. A partly filled 4f shell has several states in r²SCAN, and a calculation can end in one that is up to 0.1 eV per atom above the lowest.", "r²SCAN puts Cu's and Ag's filled d levels too high, so such a compound's gap is typically 0.6 to 1.1 eV too narrow, and can close."], "caution": "The crystal's structure or ground state is in some doubt; see the notes after the results.", "values": {"sites": {"Na": {"Vzz_1e21_V_per_m2": 0.87, "asymmetry": 0.11, "Vzz_axis": "at 83° to its shortest bond (to S)", "isotope": "23Na", "quadrupole_coupling_size_MHz": 2.19, "highest_NQR_line_MHz": 1.1}, "Ag": {"Vzz_1e21_V_per_m2": -2.6, "asymmetry": 0.58}, "Ce": {"Vzz_1e21_V_per_m2": null}, "S1": {"Vzz_1e21_V_per_m2": 5.19, "asymmetry": 0.6, "isotope": "33S", "quadrupole_coupling_size_MHz": 8.7, "highest_NQR_line_MHz": 4.61}, "S2": {"Vzz_1e21_V_per_m2": 4.25, "asymmetry": 0.16, "isotope": "33S", "quadrupole_coupling_size_MHz": 7.13, "highest_NQR_line_MHz": 3.58}}}, "structure": {"cell": {"a": 14.973, "b": 4.053, "c": 7.541, "beta": 118.14}, "sites": [["Na", "4i", 0.1514, 0, 0.5466], ["Ag", "4i", 0.3253, 0, 0.0398], ["Ce", "2a", 0, 0, 0], ["S", "4i", 0.2088, 0, 0.2112], ["S", "4i", 0.4879, 0, 0.7404]], "relaxed_in": "r²SCAN", "starting_structure": "a calculated one from the Alexandria database"}, "ground_state": {"method": "r²SCAN", "program": "dft", "energy_above_hull_meV_per_atom": 31, "magnetic_order": "none"}, "notes_on_the_results": {"notes": ["In 10²¹ V/m², Vzz comes out as +9.6 (asymmetry 0.10) at Ce. That isn't given as a value, since the f shell may be partly filled, and this calculation can't be relied on for which of its orbitals are filled.", "The remaining notes are on the crystal's structure and ground state.", "Its Ce comes out tetravalent, with no moment, which is doubtful in a compound without N, O, F or Cl: in our tests Ce was trivalent in all 30 such compounds that had a gap and a measured structure, though most of their formulas ask for that. So the real crystal, if it exists, may have moments on Ce, and then a narrower gap or none, whatever the method's usual error."]}, "run_times": {"this_property": ["r²SCAN single point with electric field gradients (9 atoms, 200 k-points): 38 s on 4 vCPUs (Intel Xeon)."]}}